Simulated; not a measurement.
{"formula": "SrC2O2N2", "space_group": "R3c", "property": "phonon spectrum", "method": {"name": "harmonic phonons by finite displacements in r²SCAN", "program": "The DFT code for the forces and phonopy 4.13 for the interpolation, with our own scripts for the force constants and sums", "known_error": "In our tests of r²SCAN on insulators without moments, the highest optical frequency at Γ, without any longitudinal shift, was typically 1.3% from the measured one (91 crystals) and the entropy at 298 K 1.2% (62), with nine in ten within about 6 and 4%, but one soft polar mode was 30% too low."}, "notes": ["The force constants are from frozen waves at 4 distinct wavevectors, on a superlattice that is at least 16 Å across.", "The LO–TO splitting is from Born charges and ε∞ found by perturbation theory with r²SCAN.", "The optical frequencies at Γ are without the shift of the longitudinal modes.", "The sums over the modes are given whether or not the crystal survives to each temperature, and leave out anharmonicity and thermal expansion.", "An instability between the calculated wavevectors could be missed, as could a weak one to a uniform strain.", "The Debye temperature is that of a Debye spectrum with the same mean frequency, and can lie far from the usual one, which rests on the sound waves.", "Wavevectors q are in the reciprocal axes of the conventional cell.", "The remaining notes are on the crystal's structure and ground state.", "The gap in r²SCAN is typically 20 to 30% too narrow, by our tests."], "caution": "Some of these results are doubtful; see the notes after them.", "structure": {"cell": {"a": 11.914, "c": 12.56}, "sites": [["Sr", "18b", 0.0049, 0.3573, 0], ["C", "18b", 0.1204, 0.022, 0.1416], ["C", "18b", 0.1263, 0.0423, 0.8811], ["O", "18b", 0.141, 0.4278, 0.8132], ["O", "18b", 0.1704, 0.4175, 0.5421], ["N", "18b", 0.023, 0.1247, 0.6405], ["N", "18b", 0.0442, 0.1306, 0.3827]], "relaxed_in": "r²SCAN", "starting_structure": "a measured one from the Crystallography Open Database"}, "values": {"has_imaginary_modes": false, "highest_frequency_cm-1": 1601, "optical_frequencies_at_gamma_cm-1": [40, 40, 65, 65, 77, 86, 100, 100, 101, 114, 117, 117, 120, 120, 126, 126, 134, 134, 144, 147, 152, 152, 165, 165, 169, 169, 170, 177, 183, 183, 183, 199, 199, 204, 204, 206, 221, 223, 223, 237, 237, 258, 258, 260, 272, 272, 279, 295, 295, 299, 316, 456, 456, 457, 457, 476, 476, 482, 482, 614, 614, 615, 615, 621, 621, 623, 623, 715, 715, 722, 722, 741, 744, 751, 752, 792, 792, 804, 804, 807, 807, 819, 819, 828, 843, 846, 855, 999, 1002, 1009, 1010, 1146, 1146, 1147, 1147, 1148, 1148, 1149, 1149, 1254, 1256, 1260, 1262, 1409, 1409, 1428, 1428, 1432, 1432, 1456, 1456, 1484, 1484, 1506, 1506, 1512, 1512, 1515, 1515, 1537, 1556, 1571, 1576], "highest_longitudinal_frequency_at_gamma_cm-1": 1601, "frequencies_at_zone_boundary_cm-1": {"q = (0, 1/2, 1)": [24, 36, 46, 51, 55, 64, 77, 82, 89, 92, 95, 100, 107, 110, 113, 114, 118, 124, 128, 133, 136, 136, 144, 144, 158, 162, 166, 169, 175, 176, 179, 181, 192, 192, 194, 199, 206, 208, 216, 221, 225, 230, 234, 239, 255, 257, 260, 266, 267, 290, 293, 297, 311, 325, 456, 457, 459, 460, 478, 478, 479, 481, 614, 614, 615, 615, 622, 622, 622, 624, 715, 716, 722, 724, 743, 744, 750, 751, 792, 792, 804, 804, 807, 807, 819, 819, 828, 844, 848, 855, 1000, 1001, 1009, 1010, 1145, 1145, 1146, 1147, 1148, 1149, 1150, 1154, 1254, 1256, 1260, 1262, 1411, 1412, 1427, 1429, 1437, 1440, 1451, 1470, 1479, 1483, 1496, 1502, 1506, 1516, 1519, 1542, 1548, 1560, 1586, 1590], "q = (0, 0, 3/2)": [42, 42, 42, 42, 75, 75, 75, 75, 78, 78, 106, 106, 109, 109, 109, 109, 122, 122, 135, 135, 144, 144, 144, 144, 165, 165, 165, 165, 169, 169, 181, 181, 181, 181, 186, 186, 217, 217, 217, 217, 229, 229, 239, 239, 239, 239, 270, 270, 284, 284, 284, 284, 327, 327, 458, 458, 458, 458, 479, 479, 479, 479, 615, 615, 615, 615, 622, 622, 622, 622, 715, 715, 723, 723, 743, 743, 751, 751, 796, 796, 796, 796, 815, 815, 815, 815, 834, 834, 854, 854, 1000, 1000, 1009, 1009, 1145, 1145, 1145, 1145, 1151, 1151, 1151, 1151, 1255, 1255, 1261, 1261, 1413, 1413, 1413, 1413, 1451, 1451, 1451, 1451, 1484, 1484, 1484, 1484, 1542, 1542, 1545, 1545, 1545, 1545, 1576, 1576], "q = (1/2, 0, 1/2)": [42, 42, 54, 54, 62, 62, 75, 75, 85, 85, 99, 99, 107, 107, 116, 116, 118, 118, 130, 130, 138, 138, 148, 148, 157, 157, 165, 165, 173, 173, 179, 179, 185, 185, 198, 198, 217, 217, 220, 220, 231, 231, 240, 240, 243, 243, 274, 274, 286, 286, 288, 288, 314, 314, 457, 457, 458, 458, 478, 478, 480, 480, 614, 614, 615, 615, 622, 622, 623, 623, 715, 715, 722, 722, 743, 743, 751, 751, 796, 796, 796, 796, 815, 815, 815, 815, 835, 835, 853, 853, 1000, 1000, 1009, 1009, 1146, 1146, 1147, 1147, 1148, 1148, 1152, 1152, 1255, 1255, 1261, 1261, 1415, 1415, 1423, 1423, 1440, 1440, 1458, 1458, 1486, 1486, 1493, 1493, 1511, 1511, 1546, 1546, 1555, 1555, 1575, 1575]}, "dispersion_cm-1": {"(ζ, 0, 0)": {"ζ = 0": [0, 0, 0, 40, 43, 65, 65, 77, 86, 100, 101, 101, 114, 117, 117, 120, 120, "…", 1537, 1556, 1571, 1576, 1601], "ζ = 3/4*": [19, 31, 49, 49, 54, 65, 78, 81, 84, 89, 99, 105, 105, 108, 111, "…", 1542, 1552, 1563, 1576, 1587], "ζ = 3/2": [24, 36, 46, 51, 55, 64, 77, 82, 89, 92, 95, 100, 107, 110, 113, "…", 1542, 1548, 1560, 1586, 1590]}, "(ζ, ζ, 0)": {"ζ = 0": [0, 0, 0, 40, 43, 65, 65, 77, 86, 100, 101, 101, 114, 117, 117, 120, 120, "…", 1537, 1556, 1571, 1576, 1601], "ζ = 1/3*": [16, 41, 44, 52, 63, 66, 77, 80, 87, 91, 93, 99, 108, 110, 111, "…", 1541, 1552, 1564, 1581, 1594], "ζ = 1/2": [24, 36, 46, 51, 55, 64, 77, 82, 89, 92, 95, 100, 107, 110, 113, "…", 1542, 1548, 1560, 1586, 1590]}, "(0, 0, ζ)": {"ζ = 0": [0, 0, 0, 40, 40, 65, 65, 77, 100, 100, 101, 114, 117, 117, 120, 120, 125, 125, 133, 134, 134, 147, 149, "…", 1515, 1515, 1537, 1556, 1571, 1576], "ζ = 3/4*": [26, 26, 30, 30, 57, 71, 71, 76, 89, 89, 100, 111, 111, 112, 117, 117, 117, 121, 134, 137, 137, 142, "…", 1544, 1548, 1554, 1554, 1560, 1587], "ζ = 3/2": [42, 42, 42, 42, 75, 75, 75, 75, 78, 78, 106, 106, 109, 109, 109, 109, 122, 122, 135, 135, 144, 144, 144, 144, 165, 165, 165, 165, 169, 169, 181, 181, 181, 181, 186, 186, 217, 217, 217, 217, 229, 229, 239, 239, 239, 239, "…", 1451, 1451, 1451, 1451, 1484, 1484, 1484, 1484, 1542, 1542, 1545, 1545, 1545, 1545, 1576, 1576]}}, "density_of_states": {"bin_width_cm-1": 100, "percent_of_modes": [9, 19, 13, 2, 6, 0, 6, 9, 7, 0, 3, 6, 3, 0, 9, 6]}, "mean_frequency_cm-1": 647, "mean_frequency_by_element_cm-1": {"Sr": 126, "C": 986, "O": 496, "N": 717}, "debye_temperature_of_the_mean_frequency_K": 1241, "widest_gap_cm-1": 146, "branch_groups": [{"branches": 54, "range_cm-1": [0, 328], "kinetic_energy_percent": {"Sr": 33, "O": 32, "N": 25, "C": 10}}, {"branches": 4, "range_cm-1": [456, 460], "kinetic_energy_percent": {"O": 83, "N": 12}}, {"branches": 4, "range_cm-1": [476, 482], "kinetic_energy_percent": {"O": 85, "N": 10}}, {"branches": 8, "range_cm-1": [614, 624], "kinetic_energy_percent": {"N": 47, "O": 29, "C": 23}}, {"branches": 4, "range_cm-1": [714, 724], "kinetic_energy_percent": {"O": 73, "C": 23}}, {"branches": 2, "range_cm-1": [741, 744], "kinetic_energy_percent": {"C": 37, "O": 35, "N": 28}}, {"branches": 2, "range_cm-1": [750, 752], "kinetic_energy_percent": {"C": 37, "O": 35, "N": 28}}, {"branches": 8, "range_cm-1": [792, 819], "kinetic_energy_percent": {"C": 84}}, {"branches": 4, "range_cm-1": [827, 855], "kinetic_energy_percent": {"C": 65, "N": 31}}, {"branches": 2, "range_cm-1": [999, 1002], "kinetic_energy_percent": {"N": 97}}, {"branches": 2, "range_cm-1": [1009, 1010], "kinetic_energy_percent": {"N": 98}}, {"branches": 8, "range_cm-1": [1144, 1154], "kinetic_energy_percent": {"N": 65, "O": 26}}, {"branches": 4, "range_cm-1": [1254, 1262], "kinetic_energy_percent": {"N": 53, "C": 47}}, {"branches": 8, "range_cm-1": [1408, 1470], "kinetic_energy_percent": {"C": 72, "O": 17, "N": 11}}, {"branches": 12, "range_cm-1": [1479, 1601], "kinetic_energy_percent": {"C": 68, "N": 23}}], "zero_point_energy_meV_per_atom": 120.3, "vibrational_free_energy_meV_per_atom": {"50 K": 120, "100 K": 118, "200 K": 109, "298 K": 95, "600 K": 25, "1000 K": -114}, "vibrational_entropy_J_per_K_mol_atoms": {"50 K": 1.8, "100 K": 5.2, "200 K": 11.3, "298 K": 16.2, "600 K": 27.9, "1000 K": 38.7}, "isochoric_heat_capacity_J_per_K_mol_atoms": {"50 K": 3.1, "100 K": 6.8, "200 K": 10.9, "298 K": 13.8, "600 K": 19.5, "1000 K": 22.5}, "isochoric_specific_heat_at_298_K_J_per_g_K": 0.562, "mean_on_site_force_constant_N_per_m": {"Sr": 104, "C": 852, "O": 374, "N": 605}, "rms_displacement_along_one_axis_at_298_K_Å": null, "rms_displacement_along_one_axis_at_0_K_Å": null, "rms_displacement_by_axis_at_298_K_Å": null}, "ground_state": {"method": "r²SCAN", "program": "dft", "energy_above_hull_meV_per_atom": 0, "magnetic_order": "none"}, "notes_on_the_results": {"notes": ["No mode is imaginary at the wavevectors that were calculated. Between them the interpolation dips to 9i cm⁻¹ in a few modes, which is probably its own error.", "The zone's boundary is listed only where a wave doubles the cell. The softest mode there has 42% of its kinetic energy on Sr, 34% on O and 14% on N, and moves the atoms mostly along c. O moves furthest.", "The displacements are unsettled and may be far off, and the sums at 50 to 200 K are less sure than the rest, since they rest on the longest waves, which the interpolation makes too soft.", "The dispersion's lines are in the reciprocal axes of the conventional cell, and run from Γ up to the wave that doubles the primitive cell. A point with * is interpolated, which is least sure for the lowest branches, and can make a real mode imaginary. At ζ = 0 the longitudinal modes have their shift for that direction. Here the interpolation may well make the lowest modes too soft. Only the lowest and the highest modes are listed, and … stands for the rest."]}, "run_times": {"this_property": ["r²SCAN single point (42 atoms, 24 k-points): 34 s on 4 vCPUs (AMD EPYC).", "r²SCAN single point, 190 runs: from 11 s (42 atoms, 24 k-points) to 43 s (84 atoms, 12 k-points) on 16 vCPUs (AMD EPYC), summing to 86 min.", "r²SCAN DFPT permittivity and Born charges with their ground state (42 atoms, 3×3×3 k-mesh, further k-points of its own for the field's response): 27 s on 16 vCPUs (AMD EPYC).", "phonopy, phonon spectrum and thermal properties from given force constants (42 atoms): 17 s on 4 vCPUs (Intel Xeon).", "phonopy, phonon density of states from given force constants (42 atoms): 3 s on 4 vCPUs (Intel Xeon).", "phonopy, phonon dispersion from given force constants (42 atoms): 3 s on 4 vCPUs (Intel Xeon).", "Together these used 23 vCPU-hours."]}}